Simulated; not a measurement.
{"property": "capture of carriers at a defect's level", "host": "α-quartz SiO₂", "formula": "SiO2", "space_group": "P3_221", "defect": "Mg on a site of Si next to an interstitial H", "symbol": "Mg_Si–H_i", "level": "(+1/0)", "method": "Every value is calculated by DFT, and not measured, in our plane-wave PAW DFT code. Each is under its method's name: the screened hybrid HSE06; DD-r²SCAN, which is r²SCAN with a share of 1/ε∞ = 0.417 of unscreened exact exchange; the middle-range hybrid HISS; or plain r²SCAN, whose gap is too narrow. The cell has 144 sites, on r²SCAN's lattice, with one mean-value k-point and smooth cutoffs centred on 510 eV (HSE06 and HISS) and 540 eV (DD-r²SCAN and r²SCAN). Each charge's start came from a search of many sites, shapes and spins in r²SCAN and HSE06, on an earlier build. HSE06 relaxed those starts. To find two states that a downhill path joins, one charge's structure is then given the other charge and relaxed. Each method relaxed both states at those spins, and followed each along the line through the minima, with closed shells kept unpolarised. Lower electronic states were searched for at both minima's structures, and not at the other points. The points take a looser SCF tolerance than the default, which moved a test's energy by under 0.2 meV. Where the carrier leaves its orbital on the defect, the difference of the two curves is extended as a straight line. Levels have Kumagai and Oba's correction (Phys. Rev. B 89, 195205), and count from that method's own band edges. The ions beyond the cell are added, as a second vibration that a point charge displaces, to the relaxation energies, Huang–Rhys factors, light, barriers and cross-sections. Cross-sections follow Alkauskas, Yan and Van de Walle (Phys. Rev. B 90, 075202), on each method's anharmonic curves. All take HSE06's electron–phonon coupling with the bands within 26 meV of the edge, uncorrected for the cell's charge, and a point charge's Sommerfeld factor at HSE06's harmonic mean mass. That analysis is by our own code. There is no spin–orbit coupling, dispersion term, vibrational entropy or narrowing of the gap by vibrations.", "lab_check": {"result": "This kind missed most of the marks that were set before it was compared with measurements. Only its levels passed. The figures are HSE06's, mostly for Si, Ge and GaN, and no gate oxide or silicon nitride was checked.", "levels": "Passed in HSE06 and DD-r²SCAN, and missed in the other two. 55 of 57 were found, and missed by 0.13 eV on average (10% of the gap), and by up to 0.67. DD-r²SCAN's missed by 0.13, HISS's by 0.18 and r²SCAN's by 0.28. Differences within a host missed by 0.14 eV, which is 90% of their mean size, though those over 0.2 eV had the right sign in 93% of pairs. The only three in oxides (Ga₂O₃ and ZnO) were all about 0.4 eV too shallow (34 to 71% of their depth). HSE06's gaps of GaN and AlN are 8% too narrow, and the other hybrids' 5 to 16% too wide. Oxides' gaps may be further off.", "relaxation_energies": "Missed. 20 were too large by 0.17 eV on average (53% of the measured mean), as an offset and not a factor, and the other hybrids' were larger still. In GaN about 0.07 eV of that comes from how the measured ones are defined. Changes within a host were good to 28%, and those over 0.1 eV had the right sign in 96% of pairs. Ten phonon energies were 37% too low, largely as they leave out the ions beyond the cell.", "light": "Missed. All 16 energies were too low, by 0.45 eV on average (17%; DD-r²SCAN's missed by 12% and HISS's by 11%) and by up to 1.3 in ZnO, though changes over 0.2 eV within a host all had the right sign. Ten widths in GaN were within 11% on average, but their order was unreliable.", "cross_sections": "Missed badly. 30 of 44 got a value. The 16 that release under three times their relaxation energy were off by a median factor of 10, and by up to 10⁵. The other 14 were off by a median factor of about 6,000, and by up to 10¹⁰ or more, nearly all too low, as were all 7 at attractive centres.", "barriers": "Missed. The cross-sections' own had a value for only 11, which missed by 0.02 eV on average, or as much as their size. Of the 16 classical barriers on the curves, 8 were under 0.1 eV, and the rest were 0.12 to 2.3 eV. So a high barrier or a small cross-section here doesn't show that the real capture is slow."}, "known_error": "A random sample, of 69 levels of 25 defects, was repeated in HSE06 in a cell about twice as large, at one k-point. In gaps over 2 eV the levels moved by 0.3% of the gap on average, the relaxation energies by 1.5% of their mean and the barriers by 5% of theirs. In narrower gaps those were 1.3%, 7% and 27%, the last mostly in a few cases. Cross-sections typically moved under twofold, but at worst by over 10⁵ (in Ge). By the later, fuller set of those repeats, about one in nine distances between the minima, and one in seven Huang–Rhys factors, moved by 10% or more. Searching 26 crossings in all coordinates changed their barriers by about 20% of their mean, and lowered 5 by over 0.1 eV. In a small cell, VASP's HSE06 repeated 172 sums of the two relaxation energies to 0.3% of their mean in the wider gaps, and to 0.5% in the narrower. In one more it ended in another electronic state, and was 55% higher. A barrier that rests on an extended curve is rough. Searching 61 defects again, with three times the random moves, found a lower state at 7 of their 183 stable charges (4%).", "definitions": "Q is the mass-weighted distance along the straight line from the higher charge's minimum (x = 0) to the lower's (x = 1). A charge's relaxation energy is its energy at the other's structure above its own minimum. Its phonon energy is from the cell's curvature along Q about that minimum, and its Huang–Rhys factor counts the phonons in its relaxation. A barrier on the curves is the least classical energy at which the two states meet, with the carrier at its band's edge. Tunnelling or a crossing off the line can make a real activation energy far lower, and a repulsive centre's field adds to it. Marcus's is (released − λ)²/4λ, for the mean relaxation energy λ, where the two are within twofold. A capture is inverted if it releases more than the final charge's relaxation energy. Light's energies are vertical ones, between the level and that band's edge. They're given where they lie in the gap and both charges keep the carrier on the defect, and don't show that it glows. A width is at half height, for a Gaussian. It takes one vibration along the line for all those in the cell, and so is narrower than they would give wherever soft and stiff ones both take part. A cross-section is for direct capture by many phonons alone, into one final structure, and is the coefficient over √(3kT/m), with the density-of-states mass. It leaves out capture through excited or hydrogen-like states, other vibrations, Auger capture and light, so a real one can be far larger. The carrier is taken to be in its band, though many oxides trap holes by themselves. A host's atom between the sites, with an empty site beside it, has sometimes just swung aside by about 1 Å, with its bonds whole. A small v is a vacancy.", "notes_with_values_in_HSE06_unless_they_name_another_method": ["Some of these results are doubtful; see the notes after them."], "band_gap_eV": {"HSE06": 7.82, "DD-r²SCAN": 10.58, "HISS": 8.97, "r²SCAN": 6.61}, "level_above_valence_band_eV": {"HSE06": 1.75, "DD-r²SCAN": 3.06, "HISS": 2.36, "r²SCAN": 0.67}, "distance_between_the_minima_u½Å": {"HSE06": 8.93, "DD-r²SCAN": 10.41, "HISS": 10.03, "r²SCAN": 8.13}, "longest_move_of_an_atom_Å": {"HSE06": 0.97, "DD-r²SCAN": 1.11, "HISS": 1.09, "r²SCAN": 0.83}, "part_of_each_relaxation_energy_from_ions_beyond_the_cell_eV": 0.33, "states": [{"charge": 1, "net_spin_μB": 0, "structure_in_HSE06": "One O lies between the sites, with 1 O at 1.45 Å, 1 Si at 1.72 Å and 1 H at 1.77 Å. One Mg lies between the sites, with 5 O at 1.82 to 2.47 Å. One H lies between the sites, with 1 O at 0.97 Å. A 4-fold site of Si is empty, 1.41 Å from the O, 1.61 Å from the Mg and 1.45 Å from the H. A 2-fold site of O is empty, 1.06 Å from the O, 3.20 Å from the Mg and 2.18 Å from the H. The two empty sites are 1.62 Å apart.", "relaxation_is_a_rough_one_from_an_extended_curve_in": "r²SCAN", "relaxation_energy_eV": {"HSE06": 2.85, "DD-r²SCAN": 4.11, "HISS": 3.85, "r²SCAN": 1.65}, "phonon_energy_meV": {"HSE06": 48, "DD-r²SCAN": 51, "HISS": 53, "r²SCAN": 41}, "Huang_Rhys_factor": {"HSE06": 55.0, "DD-r²SCAN": 77.0, "HISS": 69.0, "r²SCAN": 35.0}}, {"charge": 0, "net_spin_μB": 1, "structure_in_HSE06": "One Mg lies between the sites, with 4 O at 1.81 to 2.17 Å. One H lies between the sites, with 1 O at 0.98 Å. A 4-fold site of Si is empty, 1.42 Å from the Mg and 1.39 Å from the H. Those two atoms are 2.39 Å apart.", "relaxation_energy_eV": {"HSE06": 4.86, "DD-r²SCAN": 5.61, "HISS": 5.45, "r²SCAN": 4.52}, "phonon_energy_meV": {"HSE06": 14, "DD-r²SCAN": 15, "HISS": 15, "r²SCAN": 15}, "Huang_Rhys_factor": {"HSE06": 330.0, "DD-r²SCAN": 360.0, "HISS": 350.0, "r²SCAN": 290.0}}], "electron_capture": {"reaction": "Mg_Si–H_i(+1) + e⁻ → Mg_Si–H_i(0)", "centre": "attractive", "energy_released_eV": {"HSE06": 6.07, "DD-r²SCAN": 7.52, "HISS": 6.61, "r²SCAN": 5.94}, "barrier_rests_on_an_extended_curve_in": "HSE06, DD-r²SCAN, HISS and r²SCAN", "Marcus's_barrier_eV": {"HSE06": 0.32, "DD-r²SCAN": 0.36, "HISS": 0.21}, "emitted_light_eV": {"HSE06": 1.22, "DD-r²SCAN": 1.91, "HISS": 1.16, "r²SCAN": 1.42}, "its_width_at_0_K_eV": {"DD-r²SCAN": 1.07, "r²SCAN": 1.0}, "doubts_on_the_cross_section": "In HSE06, DD-r²SCAN, HISS and r²SCAN the curves cross close to the minimum at which the coupling was taken, where a coupling that is linear in the move vanishes, so the cross-section may be off tenfold or more, mostly by being too small. An attractive centre often captures much faster through its hydrogen-like states.", "direct_multiphonon_cross_section_at_300_K_cm²": {"HSE06": 2.5e-15, "DD-r²SCAN": 1.6e-16, "HISS": 2.9e-15, "r²SCAN": 1.6e-15}, "its_range_among_the_hybrids_in_decades": 1.3, "in_HSE06": {"coupling_eV_per_u½Å": 0.091, "coupling_taken_at": "Mg_Si–H_i(+1)", "Sommerfeld_factor_at_300_K": 25.0, "coefficient_at_300_K_cm³_per_s": 4.2e-08, "cross_section_cm²": {"150 K": 2.8e-15, "450 K": 2.9e-15}, "its_activation_energy_near_300_K_eV": 0.01}}, "hole_capture": {"reaction": "Mg_Si–H_i(0) + h⁺ → Mg_Si–H_i(+1)", "centre": "neutral", "energy_released_eV": {"HSE06": 1.75, "DD-r²SCAN": 3.06, "HISS": 2.36, "r²SCAN": 0.67}, "Marcus's_barrier_eV": {"HSE06": 0.29, "DD-r²SCAN": 0.17, "HISS": 0.28}, "absorbed_light_that_frees_the_carrier_eV": {"HSE06": 6.61, "DD-r²SCAN": 8.67, "HISS": 7.81, "r²SCAN": 5.19}, "no_cross_section": "No usable electron–phonon coupling was obtained."}, "agreement_between_methods": {"the_level_lies": {"in the gap's lower half": "HSE06, DD-r²SCAN, HISS and r²SCAN"}, "the_lower_barrier_on_the_curves_is": {"the electron's": "HSE06, HISS and r²SCAN", "neither, within 0.05 eV or both too high": "DD-r²SCAN"}, "the_electron's_capture_is": {"inverted": "HSE06, DD-r²SCAN, HISS and r²SCAN"}, "the_hole's_capture_is": {"not inverted": "HSE06, DD-r²SCAN, HISS and r²SCAN"}, "range_of_λ_among_the_hybrids_as_percent_of_its_mean": 23}, "atoms_in_HSE06": {"orbital_that_takes_the_carrier": "By Löwdin's projections at x = 0.44 and one k-point, which can make like atoms differ, it has 50% on O1 (mostly p) and 34% on O3 (mostly p), and 1% on the half of the atoms that is furthest from the defect.", "bonds_and_near_distances_that_change_most_Å_from_+1_to_0": ["O1–O3 1.449 → 2.706", "O6–Mg1 2.471 → 2.757", "O3–Mg1 2.099 → 1.855", "Si2–O3 1.727 → 1.573", "Si3–O7 1.690 → 1.606", "O5–Mg1 2.094 → 2.172"], "columns": "atom | place at x = 0, in Å from the defect's middle | move to x = 1, in Å | moments at x = 0 and 1, in μB | Bader charges likewise", "nearest_atoms": ["Mg1 | -1.58 -0.67 0.84 | 0.16 0.06 -0.07 | 0.00 0.00 | 1.77 1.76", "H1 | 0.84 -0.42 0.78 | 0.10 -0.03 -0.31 | 0.00 0.00 | 0.66 0.67", "O1 | 0.46 0.92 -0.32 | 0.32 -0.55 -0.73 | 0.00 0.83 | -0.78 -0.90", "O2 | 0.38 -0.94 1.46 | 0.17 0.04 -0.21 | 0.00 0.00 | -1.50 -1.52", "O3 | -0.86 1.20 0.22 | -0.40 0.01 0.30 | 0.00 0.07 | -0.91 -1.60", "Si1 | 0.95 1.99 -1.58 | 0.17 -0.18 -0.21 | 0.00 0.04 | 3.33 3.33", "O4 | -1.41 -1.53 -0.76 | -0.22 -0.13 0.06 | 0.00 0.00 | -1.66 -1.66", "O5 | -2.28 -2.01 2.29 | 0.02 0.07 -0.02 | 0.00 0.00 | -1.69 -1.69", "O6 | -4.04 -0.90 0.94 | -0.12 0.01 0.06 | 0.00 0.00 | -1.69 -1.69", "O7 | -2.26 1.31 2.42 | -0.03 0.30 0.48 | 0.00 0.00 | -1.67 -1.68", "Si2 | -1.15 2.20 1.60 | -0.17 0.02 0.12 | 0.00 0.01 | 3.32 3.33", "Si3 | -3.60 1.63 3.39 | -0.13 0.18 0.17 | 0.00 0.00 | 3.34 3.35"]}, "curves_in_HSE06": {"columns": "x | Q in u½Å | the cell's energy in eV above its own minimum, of Mg_Si–H_i(+1) | of Mg_Si–H_i(0). Brackets mark a point that the curve leaves out, as one charge's electrons are changing their state there or before it, and a dash one that wasn't obtained.", "points": ["-0.28 | -2.51 | 2.641 | –", "-0.22 | -1.96 | 1.440 | –", "-0.15 | -1.38 | 0.631 | –", "-0.10 | -0.90 | 0.240 | (5.958)", "0.00 | 0.00 | 0.000 | 4.527", "0.11 | 0.99 | 0.192 | 2.936", "0.22 | 1.98 | 0.616 | 1.823", "0.33 | 2.98 | 1.106 | 1.109", "0.44 | 3.97 | 1.552 | 0.662", "0.56 | 4.96 | 1.881 | 0.379", "0.67 | 5.95 | 2.108 | 0.199", "0.78 | 6.95 | 2.268 | 0.086", "0.89 | 7.94 | 2.396 | 0.021", "1.00 | 8.93 | 2.519 | 0.000", "1.29 | 11.48 | 2.936 | 0.166", "1.53 | 13.62 | (3.537) | 0.659", "1.73 | 15.44 | (4.322) | 1.437", "1.93 | 17.27 | (5.439) | 2.635"]}, "host_crystal": {"primitive_cell_Å": ["4.9192 0.0000 0.0000", "-2.4596 4.2602 0.0000", "0.0000 0.0000 5.4160"], "supercell_matrix": [[-2, 1, 0], [-2, -3, 0], [2, 1, 2]], "nearest_image_Å": 13, "means_over_directions_in_r²SCAN": {"optical_permittivity": 2.4, "static_permittivity": 4.5, "mean_longitudinal_optical_phonon_meV": 124}, "masses_of_one_band_and_valley_in_HSE06": {"electron": {"density_of_states": 0.49, "harmonic_mean": 0.49}, "hole": {"density_of_states": 4.2, "harmonic_mean": 3.0}}}, "notes_on_the_results": {"notes_with_values_in_HSE06_unless_they_name_another_method": ["In Mg_Si–H_i(+1), Mg has left its site.", "At the other charge's structure Mg_Si–H_i(+1) has a lower electronic state than the one whose values are given: by 1.13 eV in HSE06 (net spin 2 μB), 2.40 eV in DD-r²SCAN (net spin 2 μB) and 1.75 eV in HISS (net spin 2 μB).", "This Mg_Si–H_i(0) lies 0.17 eV above the lowest that was found at that charge, and so is metastable. The level between the two charges' lowest states is at 1.58 eV from the valence band's edge.", "In Mg_Si–H_i(0), Mg has left its site.", "In HSE06, DD-r²SCAN, HISS and r²SCAN an atom moves by over 0.6 Å, so one straight vibration describes the change only roughly.", "A level that involves a strongly relaxed state can depend on the cell. "]}, "run_times": ["HSE06 relaxation and search for lower electronic states in our DFT code, 4 runs (145 atoms): 26 to 41 s each on one H200.", "HSE06 in our DFT code: both charges' relaxations, the points of both curves, and the searches for lower electronic states (145 atoms): 212 s on one H200.", "HSE06 relaxation of the perfect supercell, and band edges in the primitive cell, in our DFT code (144 atoms): 15 s on one H200.", "HSE06 electron–phonon couplings with the band edges in our DFT code (145 atoms): 51 s on one H200.", "DD-r²SCAN in our DFT code: both charges' relaxations, the points of both curves, and the searches for lower electronic states (145 atoms): 372 s on one H200.", "DD-r²SCAN relaxation of the perfect supercell, and band edges in the primitive cell, in our DFT code (144 atoms): 14 s on one H200.", "HISS in our DFT code: both charges' relaxations, the points of both curves, and the searches for lower electronic states (145 atoms): 337 s on one H200.", "HISS relaxation of the perfect supercell, and band edges in the primitive cell, in our DFT code (144 atoms): 24 s on one H200.", "r²SCAN in our DFT code: both charges' relaxations, the points of both curves, and the searches for lower electronic states (145 atoms): 400 s on 32 vCPUs (AMD EPYC).", "r²SCAN relaxation of the perfect supercell, and band edges in the primitive cell, in our DFT code (144 atoms): 10 s on 32 vCPUs (AMD EPYC)."]}